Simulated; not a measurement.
{"material": "monolayer PtS₂ on Sn(100)", "family": "contacts to monolayer semiconductors", "design": {"channel": "PtS2", "contact": "Sn", "face": null}, "system": "monolayer PtS₂ on Sn(100)", "channel": "PtS₂", "contact": "Sn", "contact_structure": "white tin", "contact_face": "(100)", "method": "One unstrained sheet on a slab of the contact, relaxed in r²SCAN+rVV10 by our DFT code, with 0.1 eV of Gaussian smearing, from a structure that the learned potential PET-MAD had chosen and relaxed. The Fermi level and the electrostatic potential are from r²SCAN+rVV10 single points in our DFT code. The work of separation is from r²SCAN+rVV10 single points on the whole and its two parts, in our DFT code. The free sheet's HSE06 band edges, from our DFT code, with corrections for spin–orbit coupling and the k-mesh from r²SCAN+rVV10 in VASP 6.6.1 (our patched build), are placed by the electrostatic potential at the sheet's innermost atoms. The values are the cells' weighted mean. The sheet can shift the work function even of this contact's underside, so that is taken from a single point on each bare slab, with the contact's atoms left in place, in r²SCAN+rVV10 in our DFT code. The change in the vacuum level is counted from that bare underside too, so it includes any change that the sheet makes by moving the contact's top atoms.", "check_against_measurements": {"summary": "Against published spectra of 18 monolayers on clean conductors (such as those of Bruix et al.), hole barriers were 0.20 eV off (root mean square, and 0.64 at worst), and the change from one channel to another 0.13 eV off, while three monolayer transistors' electron barriers (Xing et al. and Liu et al.) were 0.16 to 0.63 eV under the calculated ones. The change from one contact to another is much less sure: in those spectra it was 0.23 eV off, no better than predicting no change (0.20), and in devices, mostly of thicker flakes that were calculated as one sheet, it was 0.34 eV off against 0.42, a gain that rests on one laboratory's series, with only 5 of 14 large calculated changes measured at half their size or more. One more measured contact gave no result, as its relaxation didn't settle. A later comparison, with one spectrum each of MoSSe, WSSe, PtTe₂, phosphorene, arsenene and PbI₂ (such as that of Sakano et al.), was worse: their hole barriers were 0.38 eV off (0.73 for phosphorene), and a change of channel 0.41 eV, against 0.73 for predicting none. Beyond those, only the dichalcogenides of Mo and W, PtSe₂, InSe and GaSe were compared. The other properties, the metallic compounds and most of the other contacts weren't.", "properties": {"electron barrier": {"bar": "missed, with an error of 0.23 eV in a change of contact in spectra, against 0.20 for predicting no change, though it met the bar in devices and, over all the spectra, for a change of channel", "least_change_taken_as_resolved": "0.45 eV"}, "hole barrier": {"bar": "missed, with an error of 0.23 eV in a change of contact in spectra, against 0.20 for predicting no change, though it met the bar in devices and, over all the spectra, for a change of channel", "least_change_taken_as_resolved": "0.45 eV"}}, "failed": {"a barrier's change between two contacts, against spectra": "an error in a change of 0.23 eV, against a bar of 0.40 and 0.20 for predicting no change, though it beat that against devices"}}, "limits": "This is an ideal, clean and static contact to an undoped sheet, unlike a metal that is evaporated straight onto one. The free sheet's edges are moved rigidly, which leaves out the contact's screening of the gap and the mixing of their states. Barriers read from transistors can be far lower. Only pure Fe, Co and Ni have spin, and no charge density wave is looked for, though a contact's free top layer can relax into one. A thin slab's work function and the change in its vacuum level swing with its thickness, and the sheet can settle differently on each slab. Here the two slabs' changes are 0.10 eV apart (2.4% of the work function).", "definitions": "The electron barrier is the sheet's conduction edge less the Fermi level, and the hole barrier the Fermi level less its valence edge. The spacing is between the two facing planes of atoms. The work of separation parts the two without letting either relax.", "free_sheet": {"structure": "1T", "lattice_A": [3.523, 3.523], "ionisation_energy_eV": 6.964, "electron_affinity_eV": 4.313}, "values": {"electron_barrier_eV": 0.725, "hole_barrier_eV": 1.926, "work_function_of_slab_underside_eV": 4.196, "vacuum_level_change_on_adding_sheet_eV": 0.795, "rigid_work_of_separation_J_per_m2": 0.467, "spacing_between_outer_planes_A": 2.978}, "cells": [{"contact_thickness": "4 planes", "contact_strains": [0.0188, -0.0035], "area_A2": 150.51, "weight": 0.5, "values": {"electron_barrier_eV": 0.694, "hole_barrier_eV": 1.956, "work_function_of_slab_underside_eV": 4.131, "vacuum_level_change_on_adding_sheet_eV": 0.845, "rigid_work_of_separation_J_per_m2": 0.44, "spacing_between_outer_planes_A": 3.082}, "largest_force_eV_per_A": 0.021, "structure_from_learned_potential": {"cell_A": [[-10.57, -6.103, 0.0], [3.523, -12.205, 0.0], [0.0, 0.0, 28.12]], "symbols": ["Pt", "S", "S", "Pt", "S", "S", "Pt", "S", "S", "Pt", "S", "S", "Pt", "S", "S", "Pt", "S", "S", "Pt", "S", "S", "Pt", "S", "S", "Pt", "S", "S", "Pt", "S", "S", "Pt", "S", "S", "Pt", "S", "S", "Pt", "S", "S", "Pt", "S", "S", "Sn", "Sn", "Sn", "Sn", "Sn", "Sn", "Sn", "Sn", "Sn", "Sn", "Sn", "Sn", "Sn", "Sn", "Sn", "Sn", "Sn", "Sn", "Sn", "Sn", "Sn", "Sn", "Sn", "Sn", "Sn", "Sn", "Sn", "Sn", "Sn", "Sn", "Sn", "Sn", "Sn", "Sn", "Sn", "Sn", "Sn", "Sn", "Sn", "Sn", "Sn", "Sn", "Sn", "Sn", "Sn", "Sn", "Sn", "Sn", "Sn", "Sn", "Sn", "Sn", "Sn", "Sn", "Sn", "Sn", "Sn", "Sn", "Sn", "Sn", "Sn", "Sn", "Sn", "Sn"], "positions_A": [[-5.716, -15.495, 19.844], [-5.722, -13.448, 21.088], [-3.957, -14.48, 18.593], [-7.484, -12.437, 19.831], [-7.478, -10.4, 21.093], [-5.731, -11.399, 18.594], [-9.242, -9.377, 19.833], [-9.242, -7.359, 21.109], [-7.462, -8.339, 18.606], [-3.952, -12.439, 19.825], [-3.956, -10.401, 21.089], [-2.193, -11.42, 18.584], [-5.712, -9.37, 19.841], [-5.707, -7.347, 21.116], [-3.951, -8.349, 18.591], [-7.473, -6.321, 19.861], [-7.487, -4.292, 21.113], [-5.701, -5.306, 18.612], [-0.435, -12.444, 19.855], [-0.44, -10.404, 21.108], [1.323, -11.434, 18.607], [-2.191, -9.391, 19.839], [-2.181, -7.351, 21.102], [-0.433, -8.387, 18.589], [-3.946, -6.327, 19.856], [-3.948, -4.298, 21.12], [-2.194, -5.317, 18.591], [-5.713, -3.28, 19.86], [-5.733, -1.24, 21.1], [-3.953, -2.272, 18.607], [1.319, -9.398, 19.853], [1.332, -7.347, 21.101], [3.07, -8.385, 18.604], [-0.435, -6.34, 19.837], [-0.418, -4.301, 21.1], [1.328, -5.321, 18.596], [-2.19, -3.285, 19.856], [-2.197, -1.254, 21.118], [-0.435, -2.259, 18.598], [-0.434, -0.236, 19.857], [-0.437, 1.801, 21.113], [1.333, 0.782, 18.608], [-0.132, 0.534, 15.553], [-4.969, -4.204, 15.692], [0.714, -2.575, 15.568], [-4.099, -7.227, 15.643], [1.59, -5.594, 15.771], [-3.18, -10.294, 15.617], [2.534, -8.6, 15.772], [-2.283, -13.366, 15.63], [-2.098, -3.464, 15.58], [-6.942, -8.152, 15.769], [-1.218, -6.551, 15.582], [-6.021, -11.167, 15.766], [-0.296, -9.598, 15.676], [-5.12, -14.19, 15.595], [0.596, -12.627, 15.667], [-7.801, -5.081, 15.588], [-2.423, -2.287, 12.835], [-7.267, -6.864, 12.835], [-1.542, -5.338, 12.835], [-6.386, -9.915, 12.835], [-0.661, -8.39, 12.835], [-5.506, -12.966, 12.835], [0.22, -11.441, 12.835], [-4.625, -16.018, 12.835], [-4.624, -5.338, 12.835], [-9.469, -9.915, 12.835], [-3.744, -8.39, 12.835], [-8.588, -12.966, 12.835], [-2.863, -11.441, 12.835], [-7.707, -16.018, 12.835], [-1.982, -14.492, 12.835], [-10.35, -6.864, 12.835], [-4.846, -4.574, 9.888], [0.88, -3.049, 9.888], [-3.965, -7.625, 9.888], [1.76, -6.1, 9.888], [-3.084, -10.677, 9.888], [2.641, -9.151, 9.888], [-2.203, -13.728, 9.888], [3.522, -12.202, 9.888], [-7.047, -7.625, 9.887], [-1.322, -6.1, 9.887], [-6.166, -10.676, 9.887], [-0.441, -9.151, 9.887], [-5.286, -13.728, 9.887], [0.44, -12.202, 9.887], [-4.405, -16.779, 9.887], [-2.203, -3.048, 9.887], [-7.268, -6.861, 7.001], [-1.543, -5.336, 7.001], [-6.388, -9.912, 7.001], [-0.662, -8.387, 7.001], [-5.507, -12.964, 7.001], [0.218, -11.438, 7.001], [-4.626, -16.015, 7.001], [-2.424, -2.284, 7.001], [1.1, -3.81, 7.0], [-3.745, -8.387, 7.0], [1.981, -6.861, 7.0], [-2.864, -11.438, 7.0], [2.861, -9.912, 7.0], [-1.983, -14.489, 7.0], [0.219, -0.759, 7.0], [-4.626, -5.336, 7.0]]}, "structure_after_dft": {"cell_A": [[-10.57, -6.103, 0.0], [3.523, -12.205, 0.0], [0.0, 0.0, 28.12]], "symbols": ["Pt", "S", "S", "Pt", "S", "S", "Pt", "S", "S", "Pt", "S", "S", "Pt", "S", "S", "Pt", "S", "S", "Pt", "S", "S", "Pt", "S", "S", "Pt", "S", "S", "Pt", "S", "S", "Pt", "S", "S", "Pt", "S", "S", "Pt", "S", "S", "Pt", "S", "S", "Sn", "Sn", "Sn", "Sn", "Sn", "Sn", "Sn", "Sn", "Sn", "Sn", "Sn", "Sn", "Sn", "Sn", "Sn", "Sn", "Sn", "Sn", "Sn", "Sn", "Sn", "Sn", "Sn", "Sn", "Sn", "Sn", "Sn", "Sn", "Sn", "Sn", "Sn", "Sn", "Sn", "Sn", "Sn", "Sn", "Sn", "Sn", "Sn", "Sn", "Sn", "Sn", "Sn", "Sn", "Sn", "Sn", "Sn", "Sn", "Sn", "Sn", "Sn", "Sn", "Sn", "Sn", "Sn", "Sn", "Sn", "Sn", "Sn", "Sn", "Sn", "Sn", "Sn", "Sn"], "positions_A": [[-5.716, -15.49, 19.921], [-5.716, -13.445, 21.149], [-3.954, -14.487, 18.652], [-7.484, -12.437, 19.902], [-7.476, -10.404, 21.158], [-5.728, -11.413, 18.646], [-9.246, -9.382, 19.923], [-9.247, -7.357, 21.187], [-7.483, -8.351, 18.673], [-3.953, -12.44, 19.884], [-3.952, -10.405, 21.136], [-2.19, -11.425, 18.628], [-5.718, -9.379, 19.902], [-5.707, -7.355, 21.172], [-3.958, -8.358, 18.642], [-7.478, -6.329, 19.938], [-7.476, -4.294, 21.179], [-5.714, -5.32, 18.668], [-0.433, -12.442, 19.904], [-0.443, -10.407, 21.152], [1.335, -11.427, 18.66], [-2.193, -9.39, 19.889], [-2.194, -7.362, 21.16], [-0.428, -8.376, 18.646], [-3.953, -6.336, 19.916], [-3.956, -4.307, 21.176], [-2.196, -5.316, 18.662], [-5.714, -3.287, 19.916], [-5.724, -1.247, 21.149], [-3.952, -2.275, 18.657], [1.325, -9.393, 19.913], [1.329, -7.352, 21.162], [3.087, -8.382, 18.666], [-0.439, -6.34, 19.913], [-0.433, -4.305, 21.175], [1.318, -5.316, 18.667], [-2.197, -3.286, 19.926], [-2.204, -1.251, 21.174], [-0.436, -2.262, 18.675], [-0.434, -0.234, 19.931], [-0.44, 1.803, 21.177], [1.334, 0.781, 18.683], [-0.144, 0.54, 15.533], [-4.951, -4.163, 15.64], [0.734, -2.523, 15.556], [-4.088, -7.17, 15.595], [1.596, -5.557, 15.625], [-3.196, -10.278, 15.57], [2.485, -8.6, 15.587], [-2.302, -13.366, 15.612], [-2.034, -3.601, 15.522], [-6.898, -8.179, 15.595], [-1.167, -6.665, 15.53], [-6.02, -11.211, 15.632], [-0.28, -9.74, 15.583], [-5.157, -14.215, 15.557], [0.615, -12.78, 15.554], [-7.792, -5.094, 15.535], [-2.423, -2.287, 12.819], [-7.267, -6.864, 12.819], [-1.542, -5.338, 12.819], [-6.386, -9.915, 12.819], [-0.661, -8.39, 12.819], [-5.506, -12.966, 12.819], [0.22, -11.441, 12.819], [-4.625, -16.018, 12.819], [-4.624, -5.338, 12.818], [-9.469, -9.915, 12.818], [-3.744, -8.39, 12.818], [-8.588, -12.966, 12.818], [-2.863, -11.441, 12.818], [-7.707, -16.018, 12.818], [-1.982, -14.492, 12.818], [-10.35, -6.864, 12.818], [-4.846, -4.574, 9.852], [0.88, -3.049, 9.852], [-3.965, -7.625, 9.852], [1.76, -6.1, 9.852], [-3.084, -10.677, 9.852], [2.641, -9.151, 9.852], [-2.203, -13.728, 9.852], [3.522, -12.202, 9.852], [-7.047, -7.625, 9.852], [-1.322, -6.1, 9.852], [-6.166, -10.676, 9.852], [-0.441, -9.151, 9.852], [-5.286, -13.728, 9.852], [0.44, -12.202, 9.852], [-4.405, -16.779, 9.852], [-2.203, -3.048, 9.852], [-7.268, -6.861, 6.968], [-1.543, -5.336, 6.968], [-6.388, -9.912, 6.968], [-0.662, -8.387, 6.968], [-5.507, -12.964, 6.968], [0.218, -11.438, 6.968], [-4.626, -16.015, 6.968], [-2.424, -2.284, 6.968], [1.1, -3.81, 6.968], [-3.745, -8.387, 6.968], [1.981, -6.861, 6.968], [-2.864, -11.438, 6.968], [2.861, -9.912, 6.968], [-1.983, -14.489, 6.968], [0.219, -0.759, 6.968], [-4.626, -5.336, 6.968]]}}, {"contact_thickness": "5 planes", "contact_strains": [0.0188, -0.0035], "area_A2": 150.51, "weight": 0.5, "values": {"electron_barrier_eV": 0.755, "hole_barrier_eV": 1.895, "work_function_of_slab_underside_eV": 4.26, "vacuum_level_change_on_adding_sheet_eV": 0.744, "rigid_work_of_separation_J_per_m2": 0.494, "spacing_between_outer_planes_A": 2.874}, "largest_force_eV_per_A": 0.022, "structure_from_learned_potential": {"cell_A": [[-10.57, -6.103, 0.0], [3.523, -12.205, 0.0], [0.0, 0.0, 31.048]], "symbols": ["Pt", "S", "S", "Pt", "S", "S", "Pt", "S", "S", "Pt", "S", "S", "Pt", "S", "S", "Pt", "S", "S", "Pt", "S", "S", "Pt", "S", "S", "Pt", "S", "S", "Pt", "S", "S", "Pt", "S", "S", "Pt", "S", "S", "Pt", "S", "S", "Pt", "S", "S", "Sn", "Sn", "Sn", "Sn", "Sn", "Sn", "Sn", "Sn", "Sn", "Sn", "Sn", "Sn", "Sn", "Sn", "Sn", "Sn", "Sn", "Sn", "Sn", "Sn", "Sn", "Sn", "Sn", "Sn", "Sn", "Sn", "Sn", "Sn", "Sn", "Sn", "Sn", "Sn", "Sn", "Sn", "Sn", "Sn", "Sn", "Sn", "Sn", "Sn", "Sn", "Sn", "Sn", "Sn", "Sn", "Sn", "Sn", "Sn", "Sn", "Sn", "Sn", "Sn", "Sn", "Sn", "Sn", "Sn", "Sn", "Sn", "Sn", "Sn", "Sn", "Sn", "Sn", "Sn", "Sn", "Sn", "Sn", "Sn", "Sn", "Sn", "Sn", "Sn", "Sn", "Sn", "Sn", "Sn", "Sn", "Sn", "Sn", "Sn"], "positions_A": [[-5.72, -15.486, 22.774], [-5.726, -13.438, 24.018], [-3.962, -14.47, 21.523], [-7.488, -12.427, 22.761], [-7.482, -10.39, 24.022], [-5.735, -11.389, 21.523], [-9.246, -9.368, 22.762], [-9.247, -7.35, 24.038], [-7.467, -8.329, 21.534], [-3.957, -12.43, 22.754], [-3.961, -10.39, 24.017], [-2.199, -11.411, 21.512], [-5.717, -9.36, 22.769], [-5.712, -7.337, 24.044], [-3.956, -8.339, 21.519], [-7.478, -6.311, 22.79], [-7.492, -4.283, 24.042], [-5.706, -5.296, 21.54], [-0.44, -12.435, 22.783], [-0.444, -10.394, 24.036], [1.319, -11.425, 21.535], [-2.196, -9.382, 22.767], [-2.185, -7.342, 24.03], [-0.437, -8.378, 21.517], [-3.951, -6.318, 22.784], [-3.952, -4.289, 24.048], [-2.197, -5.308, 21.519], [-5.717, -3.271, 22.79], [-5.738, -1.23, 24.028], [-3.958, -2.262, 21.536], [1.315, -9.388, 22.781], [1.327, -7.338, 24.03], [3.067, -8.375, 21.534], [-0.439, -6.33, 22.765], [-0.422, -4.292, 24.028], [1.325, -5.312, 21.526], [-2.195, -3.275, 22.784], [-2.202, -1.244, 24.046], [-0.439, -2.25, 21.526], [-0.438, -0.226, 22.786], [-0.442, 1.811, 24.042], [1.328, 0.793, 21.536], [-0.133, 0.545, 18.478], [-4.968, -4.211, 18.626], [0.714, -2.574, 18.493], [-4.1, -7.232, 18.578], [1.588, -5.588, 18.701], [-3.177, -10.301, 18.551], [2.533, -8.588, 18.702], [-2.278, -13.376, 18.563], [-2.1, -3.453, 18.516], [-6.944, -8.154, 18.698], [-1.222, -6.541, 18.515], [-6.02, -11.167, 18.698], [-0.297, -9.59, 18.609], [-5.119, -14.185, 18.526], [0.598, -12.617, 18.602], [-7.802, -5.082, 18.517], [-2.423, -2.287, 15.766], [-7.267, -6.864, 15.766], [-1.542, -5.338, 15.766], [-6.386, -9.915, 15.766], [-0.661, -8.39, 15.766], [-5.506, -12.966, 15.766], [0.22, -11.441, 15.766], [-4.625, -16.018, 15.766], [-4.624, -5.338, 15.766], [-9.469, -9.915, 15.766], [-3.744, -8.39, 15.766], [-8.588, -12.966, 15.766], [-2.863, -11.441, 15.766], [-7.707, -16.018, 15.766], [-1.982, -14.492, 15.766], [-10.35, -6.864, 15.766], [-4.846, -4.574, 12.82], [0.88, -3.049, 12.82], [-3.965, -7.625, 12.82], [1.76, -6.1, 12.82], [-3.084, -10.677, 12.82], [2.641, -9.151, 12.82], [-2.203, -13.728, 12.82], [3.522, -12.202, 12.82], [-7.047, -7.625, 12.819], [-1.322, -6.1, 12.819], [-6.166, -10.676, 12.819], [-0.441, -9.151, 12.819], [-5.286, -13.728, 12.819], [0.44, -12.202, 12.819], [-4.405, -16.779, 12.819], [-2.203, -3.048, 12.819], [-7.268, -6.861, 9.887], [-1.543, -5.336, 9.887], [-6.388, -9.912, 9.887], [-0.662, -8.387, 9.887], [-5.507, -12.964, 9.887], [0.218, -11.438, 9.887], [-4.626, -16.015, 9.887], [-2.424, -2.284, 9.887], [1.1, -3.81, 9.886], [-3.745, -8.387, 9.886], [1.981, -6.861, 9.886], [-2.864, -11.438, 9.886], [2.861, -9.912, 9.886], [-1.983, -14.489, 9.886], [0.219, -0.759, 9.886], [-4.626, -5.336, 9.886], [0.878, -3.046, 7.001], [-3.966, -7.623, 7.001], [1.759, -6.097, 7.001], [-3.085, -10.674, 7.001], [2.64, -9.148, 7.001], [-2.204, -13.725, 7.001], [3.521, -12.2, 7.001], [-4.847, -4.572, 7.001], [-1.323, -6.097, 7.0], [-6.168, -10.674, 7.0], [-0.442, -9.148, 7.0], [-5.287, -13.725, 7.0], [0.439, -12.2, 7.0], [-4.406, -16.776, 7.0], [-2.204, -3.046, 7.0], [-7.048, -7.623, 7.0]]}, "structure_after_dft": {"cell_A": [[-10.57, -6.103, 0.0], [3.523, -12.205, 0.0], [0.0, 0.0, 31.048]], "symbols": ["Pt", "S", "S", "Pt", "S", "S", "Pt", "S", "S", "Pt", "S", "S", "Pt", "S", "S", "Pt", "S", "S", "Pt", "S", "S", "Pt", "S", "S", "Pt", "S", "S", "Pt", "S", "S", "Pt", "S", "S", "Pt", "S", "S", "Pt", "S", "S", "Pt", "S", "S", "Sn", "Sn", "Sn", "Sn", "Sn", "Sn", "Sn", "Sn", "Sn", "Sn", "Sn", "Sn", "Sn", "Sn", "Sn", "Sn", "Sn", "Sn", "Sn", "Sn", "Sn", "Sn", "Sn", "Sn", "Sn", "Sn", "Sn", "Sn", "Sn", "Sn", "Sn", "Sn", "Sn", "Sn", "Sn", "Sn", "Sn", "Sn", "Sn", "Sn", "Sn", "Sn", "Sn", "Sn", "Sn", "Sn", "Sn", "Sn", "Sn", "Sn", "Sn", "Sn", "Sn", "Sn", "Sn", "Sn", "Sn", "Sn", "Sn", "Sn", "Sn", "Sn", "Sn", "Sn", "Sn", "Sn", "Sn", "Sn", "Sn", "Sn", "Sn", "Sn", "Sn", "Sn", "Sn", "Sn", "Sn", "Sn", "Sn", "Sn"], "positions_A": [[-5.717, -15.479, 22.71], [-5.712, -13.434, 23.94], [-3.957, -14.467, 21.428], [-7.482, -12.419, 22.704], [-7.475, -10.383, 23.972], [-5.729, -11.389, 21.442], [-9.248, -9.365, 22.739], [-9.251, -7.338, 24.008], [-7.48, -8.333, 21.483], [-3.951, -12.427, 22.684], [-3.948, -10.39, 23.941], [-2.191, -11.414, 21.422], [-5.718, -9.364, 22.713], [-5.707, -7.331, 23.981], [-3.956, -8.344, 21.446], [-7.482, -6.315, 22.745], [-7.48, -4.273, 23.971], [-5.712, -5.308, 21.46], [-0.428, -12.439, 22.715], [-0.442, -10.403, 23.956], [1.334, -11.429, 21.463], [-2.187, -9.382, 22.688], [-2.187, -7.351, 23.958], [-0.422, -8.372, 21.437], [-3.95, -6.322, 22.714], [-3.951, -4.301, 23.977], [-2.19, -5.307, 21.457], [-5.714, -3.275, 22.712], [-5.723, -1.244, 23.948], [-3.95, -2.268, 21.457], [1.327, -9.387, 22.713], [1.334, -7.343, 23.96], [3.079, -8.374, 21.453], [-0.433, -6.328, 22.711], [-0.427, -4.302, 23.988], [1.326, -5.304, 21.466], [-2.19, -3.278, 22.734], [-2.2, -1.255, 23.994], [-0.433, -2.253, 21.485], [-0.434, -0.227, 22.745], [-0.44, 1.815, 23.979], [1.329, 0.787, 21.477], [-0.007, 0.177, 18.504], [-4.865, -4.524, 18.63], [0.818, -2.901, 18.513], [-4.03, -7.564, 18.612], [1.681, -5.929, 18.626], [-3.133, -10.638, 18.598], [2.631, -8.961, 18.618], [-2.216, -13.696, 18.618], [-2.142, -3.245, 18.497], [-7.066, -7.694, 18.643], [-1.298, -6.309, 18.516], [-6.17, -10.739, 18.628], [-0.38, -9.38, 18.572], [-5.241, -13.74, 18.586], [0.536, -12.416, 18.54], [-7.897, -4.592, 18.601], [-2.423, -2.287, 15.714], [-7.267, -6.864, 15.714], [-1.542, -5.338, 15.714], [-6.386, -9.915, 15.714], [-0.661, -8.39, 15.714], [-5.506, -12.966, 15.714], [0.22, -11.441, 15.714], [-4.625, -16.018, 15.714], [-4.624, -5.338, 15.714], [-9.469, -9.915, 15.714], [-3.744, -8.39, 15.714], [-8.588, -12.966, 15.714], [-2.863, -11.441, 15.714], [-7.707, -16.018, 15.714], [-1.982, -14.492, 15.714], [-10.35, -6.864, 15.714], [-4.846, -4.574, 12.857], [0.88, -3.049, 12.857], [-3.965, -7.625, 12.857], [1.76, -6.1, 12.857], [-3.084, -10.677, 12.857], [2.641, -9.151, 12.857], [-2.203, -13.728, 12.857], [3.522, -12.202, 12.857], [-7.047, -7.625, 12.856], [-1.322, -6.1, 12.856], [-6.166, -10.676, 12.856], [-0.441, -9.151, 12.856], [-5.286, -13.728, 12.856], [0.44, -12.202, 12.856], [-4.405, -16.779, 12.856], [-2.203, -3.048, 12.856], [-7.268, -6.861, 9.964], [-1.543, -5.336, 9.964], [-6.388, -9.912, 9.964], [-0.662, -8.387, 9.964], [-5.507, -12.964, 9.964], [0.218, -11.438, 9.964], [-4.626, -16.015, 9.964], [-2.424, -2.284, 9.964], [1.1, -3.81, 9.964], [-3.745, -8.387, 9.964], [1.981, -6.861, 9.964], [-2.864, -11.438, 9.964], [2.861, -9.912, 9.964], [-1.983, -14.489, 9.964], [0.219, -0.759, 9.964], [-4.626, -5.336, 9.964], [0.878, -3.046, 7.116], [-3.966, -7.623, 7.116], [1.759, -6.097, 7.116], [-3.085, -10.674, 7.116], [2.64, -9.148, 7.116], [-2.204, -13.725, 7.116], [3.521, -12.2, 7.116], [-4.847, -4.572, 7.116], [-1.323, -6.097, 7.115], [-6.168, -10.674, 7.115], [-0.442, -9.148, 7.115], [-5.287, -13.725, 7.115], [0.439, -12.2, 7.115], [-4.406, -16.776, 7.115], [-2.204, -3.046, 7.115], [-7.048, -7.623, 7.115]]}}], "run_times": ["starting structure from the learned potential PET-MAD, 2 runs (106 to 122 atoms): 56 to 69 s each on 16 vCPUs (AMD EPYC).", "r²SCAN+rVV10 relaxation in our DFT code, 2 runs (106 to 122 atoms): 549 to 742 s each on 60 vCPUs (AMD EPYC).", "r²SCAN+rVV10 single point in our DFT code, 2 runs (106 to 122 atoms): 199 to 267 s each on 60 vCPUs (AMD EPYC).", "r²SCAN+rVV10 single points on the whole and its two parts in our DFT code, 2 runs (106 to 122 atoms): 163 to 248 s each on 60 vCPUs (AMD EPYC).", "single point in r²SCAN+rVV10, in our DFT code, 2 runs (64 to 80 atoms): 126 to 287 s each on 16 vCPUs (Intel Xeon)."]}